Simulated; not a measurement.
{"step": "Si• + H₂ → Si–H + H", "site": "a dangling bond on Si, backed by three C", "place": "0.8 Å into the 4H-SiC from interface 2, 4H-SiC(11-20) under SiO₂", "stack": "SiO₂ on 4H-SiC(11-20)", "series": ["the step X• + H₂ → X–H + H (X is the site's own atom), at the dangling bonds in a stack of SiO₂ on 4H-SiC(11-20)"], "model": "The clean cell has 247 atoms and is 10.7 × 10.1 Å in the plane. It repeats 15 Å of 4H-SiC and 11 Å of amorphous SiO₂, with no vacuum. In the plane the 4H-SiC has r²SCAN's lattice constant (a = 3.078 Å). The film is one small, fully bonded network of about 2.2 g/cm³, which stands in for the glass. Interface 1 has seven Si–O, four C–Si and three C–O bonds to the film. Interface 2 has seven Si–O, five C–Si and two C–O bonds to the film. The cell is one of 48 networks that were annealed by switching bonds under a model of springs, with four H atoms on chosen sorts of site. The learned potential PET-MAD relaxed the lowest, and r²SCAN chose among eight for a low energy, a clean gap, a small field in the channel and a usual density. The cell was aged until 47 anneals and pushes with PET-MAD proposed nothing that r²SCAN put 0.01 eV lower. r²SCAN then relaxed its atoms and its period. A real interface has many local structures, and this is only one.", "method": "Plane-wave PAW DFT in our DFT code, with waves that fade out about a cutoff of 510 eV and end at 561, the one k-point (¼, ¼, ¼) and 0.01 eV of Gaussian smearing. A model of springs sketched routes for this step, with its possible partners and the sides from which they meet. A learned potential followed those, and proposed 2 routes. The meta-GGA r²SCAN took a single point at each one's top, and relaxed the ends of each, with all atoms free in a fixed lattice. It ran a climbing-image nudged elastic band of five inner images on 1 of them. The screened hybrid HSE06 then relaxed that route's ends and band again. The values in the double range-separated hybrid HISS and the long-range corrected hybrid LC-ωPBE are single points on HSE06's structures. The values in r²SCAN+rVV10 and the GGA RPBE are single points on r²SCAN's structures. The periodic images of each stage's fitted dipole are removed by this study's own model of layered dielectrics. Every functional's start, top and end were solved with a search for lower electronic states. This is one step at one site of one model, and another mechanism can be lower. The energies have no vibrations, tunnelling or temperature.", "known_errors": "Against 10 measured activation energies of H₂'s reaction with dangling bonds and of the H's loss, with zero-point terms, HSE06 was 0.35 eV off on average (16% of their size). That missed our marks, but beat predicting no change between like cases. The others' mean misses were: HISS 0.36 eV (17%), r²SCAN 0.39 eV (18%). At the Si and Ge of a channel, its barriers counted from H₂ in the gas were on average 0.33 eV too low (21%), and its energies to free an H atom 0.48 eV too high (18%). Some of the measured barriers count from H₂ dissolved in the oxide, which could move that first error by 0.1 eV (6%) either way. Those are all in Si, SiGe, SiC or SiO₂, and no other material's, passivant's or step's energy was checked. In 162 cases drawn at random, a wider search from another seed found a top over 0.1 eV lower in r²SCAN for 11, by up to 1.05 eV (65% of its barrier). In 124 cases, VASP's r²SCAN barrier on the same structures differed by 0.01 eV on average (0.9%). A site alone was relaxed once from the clean stack's structure, with no search for lower forms. ", "notes": ["In HSE06 and r²SCAN the start's H₂ is stretched, so it is bound to the site and not free."], "conventions": "The reaction energy is the end's less the start's. Each is this route's own local minimum, with the reactants or the products side by side, and their lowest form can lie well under it. Atoms keep their numbers in the clean stack, but for added ones and the site's own H, which follow those, and z runs across the layers. Each near atom is given in one periodic image, so a bond may cross the cell's edge. An IAO charge is an atom's charge in our DFT code's intrinsic atomic orbitals.", "bonds_in_HSE06": {"broken": ["H248–H249"], "formed": ["Si9–H248"]}, "barrier_eV": {"HSE06": 0.09, "HISS": 0.11, "LC-ωPBE": 0.06, "r²SCAN": 0.1, "r²SCAN+rVV10": 0.09, "RPBE": 0.12}, "reverse_barrier_eV": {"HSE06": 0.05, "HISS": 0.1, "LC-ωPBE": 0.11, "r²SCAN": 0.06, "r²SCAN+rVV10": 0.05, "RPBE": 0.03}, "reaction_energy_eV": {"HSE06": 0.04, "HISS": 0.01, "LC-ωPBE": -0.05, "r²SCAN": 0.04, "r²SCAN+rVV10": 0.04, "RPBE": 0.1}, "eV over the neutral dangling bond alone and H₂ in the gas": {"start": {"HSE06": 1.17, "HISS": 1.19, "LC-ωPBE": 1.23, "r²SCAN": 1.12, "r²SCAN+rVV10": 1.02, "RPBE": 1.46}, "top": {"HSE06": 1.27, "HISS": 1.3, "LC-ωPBE": 1.29, "r²SCAN": 1.22, "r²SCAN+rVV10": 1.11, "RPBE": 1.59}, "end": {"HSE06": 1.21, "HISS": 1.2, "LC-ωPBE": 1.18, "r²SCAN": 1.17, "r²SCAN+rVV10": 1.06, "RPBE": 1.56}}, "eV over the neutral passivated site alone and a free H atom": {"start": {"HSE06": 0.3, "HISS": 0.42, "LC-ωPBE": 0.48, "r²SCAN": 0.15, "r²SCAN+rVV10": 0.07, "RPBE": 0.31}, "top": {"HSE06": 0.4, "HISS": 0.52, "LC-ωPBE": 0.54, "r²SCAN": 0.25, "r²SCAN+rVV10": 0.17, "RPBE": 0.43}, "end": {"HSE06": 0.34, "HISS": 0.43, "LC-ωPBE": 0.43, "r²SCAN": 0.19, "r²SCAN+rVV10": 0.12, "RPBE": 0.4}}, "reaction_energy_between_the_separated_parts_eV": {"HSE06": 0.87, "HISS": 0.77, "LC-ωPBE": 0.75, "r²SCAN": 0.98, "r²SCAN+rVV10": 0.94, "RPBE": 1.16}, "agreement_of_the_functionals": {"spread_of_the_barrier": "0.06 eV, or 67% of HSE06's barrier", "all_give_the_reaction_energy_one_sign": false}, "paths": {"HSE06": {"distance_along_it_angstrom": [0.0, 0.23, 0.34, 0.66, 0.78, 0.9, 1.12], "uncorrected_energy_eV": [0.0, 0.01, 0.02, 0.09, 0.08, 0.06, 0.04], "lengths_angstrom": {"Si9–H248": [1.88, 1.79, 1.72, 1.54, 1.51, 1.49, 1.47], "H248–H249": [0.79, 0.82, 0.85, 1.2, 1.35, 1.52, 1.78]}}, "r²SCAN": {"distance_along_it_angstrom": [0.0, 0.1, 0.36, 0.52, 0.68, 0.92, 1.18], "uncorrected_energy_eV": [0.0, 0.0, 0.02, 0.07, 0.1, 0.07, 0.04], "lengths_angstrom": {"Si9–H248": [1.86, 1.82, 1.72, 1.62, 1.54, 1.49, 1.47], "H248–H249": [0.79, 0.81, 0.85, 0.97, 1.19, 1.52, 1.83]}}}, "hydrogen's_vibrations_in_r²SCAN": {"moving_atoms_with_all_others_held": ["H248", "H249"], "harmonic_modes_per_cm": {"start": [406, 478, 709, 878, 960, 3257], "top": ["741i", 605, 693, 802, 939, 1881], "end": [504, 586, 674, 786, 873, 2270], "H₂ in the gas": [4437]}, "zero_point_energy_to_add_eV": {"barrier": {"H": -0.11, "D": -0.078}, "top_over_H₂_in_the_gas": {"H": 0.03, "D": 0.02}, "reverse_barrier": {"H": -0.048, "D": -0.034}, "reaction_energy": {"H": -0.062, "D": -0.044}}}, "electrons_in_HSE06": {"gap of 4H-SiC, eV": 3.13, "start": {"iao_charges": {"H248": -0.02, "H249": 0.01, "Si9": 0.82}, "hirshfeld_spins": {"Si9": 0.37, "H249": 0.11, "H248": 0.06}, "localised orbitals over the valence edge of 4H-SiC": [{"eV": 1.48, "spin": "up", "filling": 1.0, "largest_shares": {"Si9": 0.27, "H248": 0.14, "H249": 0.14, "C10": 0.06}}, {"eV": 3.3, "spin": "down", "filling": 0.0, "largest_shares": {"Si9": 0.22, "H249": 0.11, "H248": 0.1, "C10": 0.04}}]}, "top": {"iao_charges": {"H248": -0.08, "H249": 0.0, "Si9": 0.93}, "hirshfeld_spins": {"H249": 0.32, "Si9": 0.13, "H248": 0.06, "Si7": 0.06}, "localised orbitals over the valence edge of 4H-SiC": [{"eV": 0.66, "spin": "up", "filling": 1.0, "largest_shares": {"H249": 0.33, "H248": 0.14, "Si9": 0.08}}, {"eV": 2.99, "spin": "down", "filling": 0.0, "largest_shares": {"H249": 0.32, "H248": 0.08, "Si9": 0.08}}]}, "end": {"iao_charges": {"H248": -0.12, "H249": 0.05, "Si9": 0.92}, "hirshfeld_spins": {"H249": 0.4, "Si7": 0.08, "C8": 0.06, "Si27": 0.06}, "localised orbitals over the valence edge of 4H-SiC": [{"eV": 2.47, "spin": "down", "filling": 0.0, "largest_shares": {"H249": 0.43}}]}}, "ends_in_HSE06": {"start": [{"atom": "H248", "bonds_angstrom": {"H249": 0.791}}, {"atom": "H249", "bonds_angstrom": {"H248": 0.791}}, {"atom": "Si9", "bonds_angstrom": {"C28": 1.847, "C10": 1.857, "C16": 1.887}, "bond_angles_degrees": [110.6, 112.6, 115.8]}], "end": [{"atom": "H248", "bonds_angstrom": {"Si9": 1.474}}, {"atom": "H249", "bonds_angstrom": {}}, {"atom": "Si9", "bonds_angstrom": {"H248": 1.474, "C28": 1.851, "C10": 1.866, "C16": 1.889}, "bond_angles_degrees": [106.0, 106.5, 108.5, 109.3, 110.7, 115.4]}]}, "near_atoms_in_HSE06_angstrom": {"start": {"H249": [-0.02, -0.14, -0.29], "H248": [0.36, 0.55, -0.32], "O214": [1.22, -1.56, -0.93], "Si27": [0.58, -0.96, 2.0], "Si7": [-2.06, -0.95, 0.49], "Si9": [1.49, 1.65, 0.7], "C8": [-2.06, 0.99, 0.46], "C14": [1.58, -1.71, 0.47], "C28": [0.6, 0.93, 2.14], "O228": [-1.46, -1.8, -0.78], "O224": [-0.77, 1.25, -2.23], "Si165": [-1.69, 1.98, -1.14], "Si21": [-1.17, 1.56, 2.05], "C26": [-1.19, -1.57, 2.06], "Si178": [1.88, -1.09, -2.35], "C16": [3.24, 1.0, 0.41], "O208": [2.7, 0.3, -2.27], "O222": [-1.01, 3.4, -0.72], "C10": [1.48, 3.51, 0.71], "Si166": [3.31, 1.58, -1.48], "O200": [2.26, 2.85, -1.8], "Si41": [1.49, 1.58, 3.66], "Si180": [2.46, 4.08, -0.74], "Si29": [4.16, 1.62, 2.02]}, "top, those over 0.1 Å from the start": {"H249": [0.0, 0.0, 0.0], "H248": [0.61, 0.95, -0.39], "O214": [1.2, -1.43, -0.91]}, "end, those over 0.1 Å from the start": {"H249": [-0.19, -0.22, 0.12], "H248": [0.71, 1.18, -0.52], "O214": [1.2, -1.37, -0.89]}}, "run_times": ["r²SCAN relaxation in our DFT code (247 atoms): 31 s on 16 vCPUs (AMD EPYC).", "r²SCAN single point with a search for lower states in our DFT code, 5 runs (246 to 248 atoms): 78 to 320 s each on 16 vCPUs (AMD EPYC, Intel Xeon).", "sketches of the reaction's routes from a model of springs: 6 s on 2 vCPUs (AMD EPYC).", "searches for saddles and their ends with a learned potential, and not DFT (248 atoms): 5 s on one shared H100.", "r²SCAN single point in our DFT code, 2 runs (248 atoms): 44 to 53 s each on 16 vCPUs (AMD EPYC).", "r²SCAN relaxation of a reaction's end in our DFT code, 5 runs (246 to 248 atoms): 87 to 257 s each on 16 vCPUs (AMD EPYC, Intel Xeon).", "r²SCAN elastic band in our DFT code (248 atoms): 705 s on 16 vCPUs (AMD EPYC).", "HSE06 relaxation in our DFT code (247 atoms): 183 s on 16 vCPUs (AMD EPYC).", "HSE06 single point with a search for lower states in our DFT code, 2 runs (246 to 247 atoms): 23 to 29 s each on one H200.", "HSE06 relaxation of a reaction's end in our DFT code, 3 runs (246 to 248 atoms): 13 to 19 s each on one H200.", "HSE06 elastic band in our DFT code (248 atoms): 106 s on one H200.", "HSE06 single point with a search for lower states in our DFT code, 3 runs (248 atoms): 620 to 1,066 s each on 16 vCPUs (AMD EPYC, Intel Xeon).", "HISS single point with a search for lower states in our DFT code, 2 runs (248 atoms): 889 to 916 s each on 16 vCPUs (Intel Xeon).", "HISS single point with a search for lower states in our DFT code, 3 runs (246 to 248 atoms): 38 to 47 s each on one H200.", "RPBE single point with a search for lower states in our DFT code, 5 runs (246 to 248 atoms): 61 to 193 s each on 16 vCPUs (AMD EPYC, Intel Xeon).", "r²SCAN+rVV10 single point with a search for lower states in our DFT code, 5 runs (246 to 248 atoms): 92 to 185 s each on 16 vCPUs (AMD EPYC, Intel Xeon).", "LC-ωPBE single point with a search for lower states in our DFT code, 2 runs (248 atoms): 2,283 to 4,484 s each on 16 vCPUs (AMD EPYC, Intel Xeon).", "LC-ωPBE single point with a search for lower states in our DFT code, 3 runs (246 to 248 atoms): 51 to 59 s each on one H200.", "r²SCAN displacements of hydrogen in our DFT code, 3 runs (248 atoms): 378 to 762 s each on 16 vCPUs (AMD EPYC, Intel Xeon)."]}